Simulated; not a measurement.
{"step": "Ru(dmbd)* → Ru(CH3C(CH)C(CH2)CH3)* + H*", "abbreviations": {"dmbd": "2,3-dimethylbutadiene, C6H10"}, "face": "Ru(0001)", "about": "Part of a network of reactions for the thermal atomic layer deposition of Ru on itself. The slab was cut from the crystal at rev-vdW-DF2's lattice (a = 2.711, c = 4.276 Å), and is 6.4 Å thick, with its lowest 50% of atoms held. In rev-vdW-DF2's tests of this slab with Cl, CO and an adatom, a finer k-mesh than the energies' moved an energy of adsorption by up to 0.01 eV (0.5%), a wider cell (where the site was the same) by 0.01 eV (0.6%), and more held layers by 0.07 eV (3.3%), where the percentages are of those energies' mean size.", "method": "Plane-wave PAW DFT in our DFT code. rev-vdW-DF2 made the structures and vibrations, from starts that learned potentials proposed, and r²SCAN+rVV10, optB88-vdW and RPBE are single points on those structures. optB88-vdW is close kin to rev-vdW-DF2, so their agreement shows little, and RPBE has no dispersion, so it binds large fragments too weakly. A star marks what is adsorbed. Each fragment is alone in its cell on a clean face, where a film that grows is crowded and rough. Energies are electronic, with no zero-point energy unless they say so. The slab is Ru64, with its lowest 32 atoms held, in a cell of 1.02 nm² by 25 Å, with a dipole correction. Its k-mesh is 2×2 shifted for structures and 3×3 shifted for energies, which are extrapolated from a Gaussian smearing of 0.2 eV. Each energy had a search for lower electronic states. rev-vdW-DF2's also tested for a magnet, and the other methods have spin only where it found one. Wavenumbers are with the slab held still, so by the reduced mass the stretch of a bond to one of its atoms is too low, by up to about half where that atom is much the lighter. Reactants and products are each at their lowest found, and apart, from runs that aren't among those timed here. Atoms count as bonded within 1.22 times the sum of their covalent radii plus 0.1 Å, and hollows of different stacking aren't told apart.", "search": "The learned potential PET-MAD began 18 scans and 40 guesses with the bonds half made, and refined the lowest, which it also tried at 24 other places. Another learned potential climbed from 32 copies of the lowest tops. DFT tried 3 of the lowest paths, and a lower one may exist. Moves between sites and conformers are taken to be faster than the step. One calculator jumped between all these structures, which is the likely cause of any warning on its trajectory's energy.", "known_errors": ["Against 15 barriers of small molecules on Ru, Rh, Ir and NiAl, derived from measurements (three are those of functionals that match molecular beams, one of them RPBE), the mean absolute error was 0.41 eV (46% of the mean size) in rev-vdW-DF2, 0.50 (55%) in r²SCAN+rVV10, 0.35 (39%) in optB88-vdW and 0.16 (18%) in RPBE. On average rev-vdW-DF2 put the 7 from the gas 0.56 eV (77%) too low, the 5 splittings on the surface 0.29 eV (31%) too low and the 3 recombinations 0.28 eV (22%) too high. In rev-vdW-DF2, 29 differences between them of over 0.2 eV (0.87 on average) were 58% off, and 86% had the right sign. So rev-vdW-DF2 missed our pass mark (0.2 eV and 25%, with differences under 50% off and 85% right in sign). RPBE met it. Trends between faces are barely tested. No measured case had a halogen, a precursor or a large ligand, or was on Mo or a silicide.", "In all 26 whole reactions that were checked against tabulated enthalpies (of metal halides, carbonyls and RuO₄), all four methods put the way from the gaseous precursor to the film too far uphill, by a mean 1.6 to 1.9 eV a molecule (47% to 57% of the mean size). Their spread doesn't show this error, and how it's shared among the steps is unknown.", "A random 162 steps were searched again on PET-MAD alone, about three times as hard and from another seed. In rev-vdW-DF2 its top was over 0.1 eV lower (about 14% of a typical barrier) in 24, and that much higher in 11. Only 10 of the lower ones were converged saddles that lead to the products, and those were at most 0.5 eV lower.", "As a test of the program alone, VASP made r²SCAN+rVV10 single points on the same structures for 1099 steps of smaller fragments without spin. Its barriers differed from our DFT code's by a mean 0.004 eV (0.6% of their mean size), and by at most 0.03."], "outcome": "The top is a saddle that was converged on DFT's forces, with a negative curvature along its mode. DFT relaxations from its two sides gave the structures before and after it. Those could stop at 0.05 eV/Å, so either may be a shelf and no true minimum.", "top_above_the_reactants_eV": {"rev-vdW-DF2": 0.38, "r²SCAN+rVV10": 0.29, "optB88-vdW": 0.58, "RPBE": 0.98, "range": "0.69 eV, 124% of their mean size (0.29 eV without RPBE)"}, "reaction_energy_eV": {"rev-vdW-DF2": -0.22, "r²SCAN+rVV10": -0.32, "optB88-vdW": -0.03, "RPBE": 0.38, "range": "0.70 eV, 295% of their mean size (0.29 eV without RPBE)", "signs": "differ, but only by RPBE's"}, "rates": {"about": "By transition-state theory, at kT/h over the highest in free energy of the top and the two sides, with no tunnelling, diffusion or count of equivalent paths. Where two fragments meet, a constant is per site, and is to be multiplied by both coverages. The adsorbate's atoms vibrate harmonically on a rigid slab, with imaginary modes and those under 50 cm⁻¹ raised to that, which understates the entropy of what is loosely bound.", "°C": [200, 300, 400], "forward": {"rev-vdW-DF2_zero_point_change_to_the_top_eV": -0.22, "rev-vdW-DF2_prefactor_over_the_top_at_300_°C_per_s": "4.8e+11", "log10_rate_constant_per_s": {"rev-vdW-DF2": [9.9, 10.3, 10.5], "r²SCAN+rVV10": [10.9, 11.1, 11.2], "optB88-vdW": [7.8, 8.5, 9.0], "RPBE": [3.6, 5.1, 6.1], "range": [7.3, 6.0, 5.1], "range_without_RPBE": [3.1, 2.6, 2.2]}}, "backward": {"rev-vdW-DF2_zero_point_change_to_the_top_eV": -0.01, "rev-vdW-DF2_prefactor_over_the_top_at_300_°C_per_s": "1.5e+13", "log10_rate_constant_per_s": {"rev-vdW-DF2": [6.8, 8.0, 8.8], "r²SCAN+rVV10": [6.7, 7.9, 8.7], "optB88-vdW": [6.7, 7.9, 8.7], "RPBE": [6.9, 8.1, 8.9], "range": [0.2, 0.2, 0.2], "range_without_RPBE": [0.1, 0.1, 0.1]}}}, "in_rev-vdW-DF2": {"apart": {"Ru(dmbd)*": "Ru to 3 Ru", "Ru(CH3C(CH)C(CH2)CH3)*": "Ru to 3 Ru; C to 3 Ru; H to 1 Ru; C to 1 Ru", "H*": "H to 3 Ru"}, "along_the_path": {"before": {"eV_against_the_top_on_the_structures_mesh": -0.46, "parting_C11–H13_Å": 1.14, "bonded": "Ru to 3 Ru; C to 2 Ru"}, "top": {"eV_against_the_top_on_the_structures_mesh": 0.0, "parting_C11–H13_Å": 1.65, "bonded": "Ru to 3 Ru; C to 3 Ru; H to 1 Ru"}, "after": {"eV_against_the_top_on_the_structures_mesh": -0.59, "parting_C11–H13_Å": 2.79, "bonded": "Ru to 3 Ru; C to 3 Ru; H to 3 Ru"}}, "at_the_top": {"bonds_to_the_slab_Å": {"Ru1–Ru(s)": [2.35, 2.45, 2.6], "C11–Ru(s)": [2.12, 2.12, 2.41], "H13–Ru(s)": [1.67]}, "own_bonds_Å": {"Ru1–C2": 2.17, "Ru1–C5": 2.18, "C2–C5": 1.43, "C5–C6": 1.51, "Ru1–C10": 2.33, "C5–C10": 1.45, "C10–C11": 1.48, "C10–C14": 1.51}, "bader_charge_e": -0.31, "bader_charges_e": {"Ru1": 0.21, "C2": -0.18, "C5": -0.08, "C6": 0.02, "C10": -0.07, "C11": -0.34, "C14": 0.02}, "work_function_eV": {"clean": 5.3, "with_it": 4.22}, "d_band_centre_of_the_bonded_atoms_when_clean_eV": -1.46, "largest_move_of_a_slab_atom_Å": 0.12, "wavenumbers_cm-1": "858i 58 102 109 146 156 158 176 192 213 233 325 355 375 421 442 452 493 543 590 660 718 840 850 890 948 965 982 992 1068 1158 1173 1295 1345 1348 1352 1374 1410 1414 1425 1442 1786 2580 2766 2848 2914 2934 3023 3025 3039 3111", "structure_Å": "Ru1 0.00 0.00 1.85; C2 0.13 -0.25 4.00; H3 -0.72 -0.70 4.52; H4 0.42 0.73 4.38; C5 1.06 -1.14 3.37; C6 0.82 -2.62 3.42; H7 -0.19 -2.84 3.78; H8 1.54 -3.10 4.11; H9 0.95 -3.12 2.44; C10 2.14 -0.57 2.58; C11 2.93 -1.41 1.65; H12 3.04 -2.48 2.02; H13 4.51 -0.97 1.77; C14 2.74 0.76 2.98; H15 2.01 1.52 3.26; H16 3.43 0.59 3.84; H17 3.38 1.17 2.17; Ru(s) 0.22 1.64 0.05; Ru(s) 1.65 -0.87 0.04; Ru(s) -1.22 -0.89 0.05; Ru(s) 2.92 -3.18 0.01; Ru(s) 4.28 -0.85 0.11"}}, "run_times": ["a search for a fragment's poses with the learned potential PET-MAD (81 atoms): 263 s on 16 vCPUs (AMD EPYC).", "a search for a step's saddles with the learned potential PET-MAD (81 atoms): 376 s on 16 vCPUs (AMD EPYC).", "rev-vdW-DF2 search for a saddle and its ends in our DFT code, with the learned potential PET-MAD choosing the steps (81 atoms): 653 s on 16 vCPUs (AMD EPYC).", "rev-vdW-DF2 relaxation of a slab in our DFT code (64 atoms): 29 s on 16 vCPUs (AMD EPYC).", "rev-vdW-DF2 single point on a slab in our DFT code, with a search for lower electronic states, 3 runs (64 to 81 atoms): 18 to 319 s each on 16 vCPUs (AMD EPYC).", "r²SCAN+rVV10 single point on a slab in our DFT code, with a search for lower electronic states, 2 runs (64 to 81 atoms): 115 to 129 s each on 16 vCPUs (AMD EPYC).", "optB88-vdW single point on a slab in our DFT code, with a search for lower electronic states, 2 runs (64 to 81 atoms): 35 to 48 s each on 16 vCPUs (AMD EPYC).", "RPBE single point on a slab in our DFT code, with a search for lower electronic states, 2 runs (64 to 81 atoms): 31 to 49 s each on 16 vCPUs (AMD EPYC).", "searches for saddles and their ends with a learned potential, and not DFT (81 atoms): 18 s on one shared H100.", "rev-vdW-DF2 force constants of an adsorbate by finite differences in our DFT code, 3 runs (81 atoms): 394 to 474 s each on 16 vCPUs (AMD EPYC)."]}